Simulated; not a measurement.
{"formula": "Sr2ZnTe3", "space_group": "Pnma", "property": "band gap", "method": {"name": "HSE06, without phonons or spin–orbit coupling, but for the values that name the coupling", "program": "dft", "known_error": "In our tests on 150 semiconductors to which it gave 1 to 4 eV, HSE06 missed the measured gap by 0.3 eV on average, and was up to about 1 eV too narrow in ionic ones."}, "notes": ["The change that spin–orbit coupling makes to the gap is from HSE06 made self-consistent with it.", "HSE06's band edges weren't searched for again with the coupling, so its gap with that may really be narrower.", "In our tests on 16 gaps under 4 eV, HSE06 with the coupling was 0.2 eV narrower than measured on average, and it can be 1 eV narrower in an ionic crystal."], "caution": "The crystal's structure or ground state is in some doubt; see the notes after the results.", "values": {"band_gap_eV": 2.16, "gap_type": "direct", "valence_top_at": "Γ", "conduction_bottom_at": "Γ", "least_direct_gap_eV": 2.16, "band_gap_with_spin_orbit_eV": 1.91, "least_direct_gap_with_spin_orbit_eV": 1.91}, "structure": {"cell": {"a": 9.465, "b": 4.485, "c": 18.322}, "sites": [["Sr", "4c", 0.0751, 0.25, 0.2132], ["Sr", "4c", 0.2523, 0.25, 0.9608], ["Zn", "4c", 0.1364, 0.25, 0.6366], ["Te", "4c", 0.005, 0.25, 0.4005], ["Te", "4c", 0.1905, 0.25, 0.7781], ["Te", "4c", 0.3823, 0.25, 0.5702]], "relaxed_in": "r²SCAN+rVV10", "starting_structure": "a calculated one from the Alexandria database"}, "ground_state": {"method": "r²SCAN+rVV10", "program": "dft", "energy_above_hull_meV_per_atom": 68, "band_gap_eV": 1.79, "band_gap_with_spin_orbit_eV": 1.57, "magnetic_order": "none"}, "notes_on_the_results": {"notes": ["The remaining notes are on the crystal's structure and ground state.", "The ground state's band edges weren't searched for again with spin–orbit coupling, so its gap with that may be too wide."]}, "run_times": {"this_property": ["HSE06 single point with band energies (24 atoms, 18 k-points, bands at 3 k-points): 71 s on 32 vCPUs (Intel Xeon).", "HSE06 single point (24 atoms, 6 k-points): 13 s on 16 vCPUs (AMD EPYC).", "HSE06+SOC single point (24 atoms, 6 k-points): 2.2 min on 32 vCPUs (Intel Xeon).", "Together these used 1.8 vCPU-hours."]}}